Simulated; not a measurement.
{"formula": "MnNiPdPt", "space_group": "Pmmm", "property": "orbital make-up of the electronic states", "method": {"name": "r²SCAN, with Löwdin's projections of the states", "program": "our DFT code", "known_error": "In our tests on 61 crystals, our DFT code and VASP agreed within 0.05 eV on a centre and 1 point on a share nine times in ten, but another choice of orbitals often changes a share by 10 to 60% of itself, and typically moves a centre by 0.1 eV, or by 0.3 for an early metal's d and 0.7 for a metal's p."}, "notes": ["Our DFT code projects the states on free atoms' orbitals, made orthogonal by Löwdin's method, and our own script averages over energy, so counts and shares are approximate.", "A shell's centre is the mean energy of the middle 80% of its filled states, over all its element's atoms, and its marks are the means around their 10% and 90% points. Its count includes its share of the bonds, so a formally empty shell has one too.", "Energies are from the Fermi level, and states are counted down to −12 eV. A shell may have gaps between its marks, so its centre is a mean and needn't be a level. Weight in a distant band can pull a mark far out, and the centre too.", "Densities of states are of both spins, and are converged to about 5%, except beside narrow peaks and in dips. Those at the Fermi level are averaged over about 0.1 eV, so beside a steep edge they take in its tail.", "The rest of the states lies in shells that aren't named, such as most elements' outer s, or in no orbital, as between the atoms. Most metals' empty p shells aren't projected on, so their neighbours' counts and shares take in part of that weight.", "These states are calculated without spin–orbit coupling, which would split Pt 5d.", "The remaining notes are on the crystal's structure and ground state.", "r²SCAN can give a metal moments that are too large, or that the real one lacks, and can choose the wrong order."], "values": {"filled_shells": {"Mn 3d": {"electrons_per_atom": 5.5, "centre_eV": -2.7, "lower_mark_eV": -4.9, "upper_mark_eV": -0.8}, "Ni 3d": {"electrons_per_atom": 8.8, "centre_eV": -1.74, "lower_mark_eV": -3.8, "upper_mark_eV": -0.6}, "Pd 4d": {"electrons_per_atom": 9.3, "centre_eV": -3.25, "lower_mark_eV": -5.3, "upper_mark_eV": -1.1}, "Pt 5d": {"electrons_per_atom": 9.1, "centre_eV": -3.34, "lower_mark_eV": -5.3, "upper_mark_eV": -0.9}}, "states_at_the_fermi_level_per_eV_per_atom": 0.56, "mean_states_per_eV_per_atom_in_ranges_from_the_fermi_level": {"−1.5 to 0 eV": 1.55, "−0.3 to 0 eV": 0.71, "0 to 0.3 eV": 0.52, "0 to 1.5 eV": 0.34}, "shares_at_the_fermi_level_percent": {"Ni 3d": 35, "Pt 5d": 17, "Pd 4d": 13, "Mn 3d": 12, "the rest": 22}, "states_at_the_fermi_level_per_eV_per_atom_of_its_element": {"Mn 3d": 0.27, "Ni 3d": 0.8, "Pd 4d": 0.3, "Pt 5d": 0.39}}, "structure": {"cell": {"a": 3.669, "b": 3.879, "c": 3.871}, "sites": [["Mn", "1a", 0, 0, 0], ["Ni", "1g", 0, 0.5, 0.5], ["Pd", "1d", 0.5, 0, 0.5], ["Pt", "1f", 0.5, 0.5, 0]], "relaxed_in": "r²SCAN", "starting_structure": "a calculated one from the Open Quantum Materials Database"}, "ground_state": {"method": "r²SCAN", "program": "our DFT code", "energy_above_hull_meV_per_atom": 31, "magnetic_order": "ferromagnetic"}, "notes_on_the_results": {"notes": ["Within 1.5 eV of the Fermi level the density of states, per eV and atom and averaged over about 0.1 eV, is highest (2.42) at −0.95 eV. Within 1.5 eV of the Fermi level it is lowest (0.14) at +1.25 eV."]}, "run_times": {"this_property": ["Our DFT code, r²SCAN single point with density of states (4 atoms, 810 k-points, 5,202-point k-mesh for the density of states, spin-polarised): 32 s on 16 vCPUs (AMD EPYC)."]}}